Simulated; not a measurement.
{"formula": "ZnRh2O4", "space_group": "Fd-3m", "property": "point defect", "of": {"defect": "O vacancy"}, "method": {"name": "HSE06 supercell at one k-point, with the atoms held where r²SCAN left them after a search in PBEsol, and corrected for its size", "program": "VASP 6.6.1, with our DFT code for the band gap and the permittivities, and pydefect 0.10.1 for the correction", "known_error": "Seven anion vacancies' levels were 0.5 eV from measured ones on average."}, "notes": ["Charges from +2 to −2 were calculated, in a supercell of 84 atoms whose images lie 10.4 Å apart. There, at one mean-value k-point, away from Γ, VASP relaxed eleven defect structures with PBEsol, and then, with r²SCAN, the best at each charge that the defect held. A relaxation stops, often at its first step in the second functional, once it is predicted to gain under 4 meV more in the first or 8 meV in the second, and that gain is counted. One that runs out of steps may have up to 50 meV left. The size correction (after Kumagai and Oba) uses a static permittivity of 11.0.", "Each charge's spin was chosen at a k-point that splits degenerate levels, and in PBEsol unless another came close there, so a higher one may be the true one.", "The remaining notes are on the crystal's structure and ground state.", "The gap of an oxide of Zn, Cd, In or tetravalent Sn in r²SCAN is often half the real one."], "caution": "Some of these results are doubtful; see the notes after them.", "structure": {"origin_choice": 2, "cell": {"a": 8.521}, "sites": [["Zn", "8a", 0.125, 0.125, 0.125], ["Rh", "16d", 0.5, 0.5, 0.5], ["O", "32e", 0.2599, 0.2599, 0.2599]], "relaxed_in": "r²SCAN", "starting_structure": "a measured one from the Crystallography Open Database"}, "values": {"host_band_gap_eV": 2.9, "stable_charges": [0, -1, -2], "transition_levels": [{"charges": "0/-1", "above_valence_band_eV": 2.39, "below_conduction_band_eV": 0.51}, {"charges": "-1/-2", "above_valence_band_eV": 2.63, "below_conduction_band_eV": 0.28}]}, "ground_state": {"method": "r²SCAN", "program": "our DFT code", "energy_above_hull_meV_per_atom": 0, "magnetic_order": "none"}, "notes_on_the_results": {"notes": ["VASP then ran HSE06 on three of the defect's structures and on the perfect cell, with the atoms held. Those are the states that were stable in r²SCAN or might become so, and the hybrid hasn't tested any other charge. The valence-band top is the perfect cell's highest level, moved by r²SCAN's step from its k-point to the true top, and the gap of 2.9 eV is HSE06's by our DFT code.", "As the Fermi level rises through the gap, the defect's charge goes from 0 to −1, then −2. (0/−1) lies 2.39 eV above the valence-band top and 0.51 eV below the conduction-band bottom. (−1/−2) lies 2.63 eV above the valence-band top and 0.28 eV below the conduction-band bottom. No positive state was found to be stable in the gap.", "Counting from the valence-band top, the study from r²SCAN's energies, in the same gap, has (0/−1) at 2.32 eV; (−1/−2) at 2.65 eV.", "At a charge of 0, its nearest Zn (at first 1.99 Å away) moves about 0.4 Å inwards, and its 3 nearest Rh (at first 2.05 Å away) move about 0.1 Å inwards. At a charge of −1, with one unpaired electron and 63% of the atoms' spin on one Rh, its nearest Zn (at first 1.99 Å away) moves about 0.55 Å inwards, and its 3 nearest Rh (at first 2.05 Å away) move about 0.15 Å inwards. At a charge of −2, with two unpaired electrons and 83% of the atoms' spin on three Rh, its nearest Zn (at first 1.99 Å away) moves about 0.65 Å inwards, and its 3 nearest Rh (at first 2.05 Å away) move about 0.15 Å inwards.", "That near the conduction-band bottom, and at so high a charge, (−1/−2) may not lie in the gap at all, given the error of the correction for the cell's size.", "The charge −1 is stable by only 0.12 eV, which is within this method's error, so it may not be stable at all. In such a compound of Rh, HSE06's gap may be too wide as well as too narrow, and the levels' depths err with it."]}, "run_times": {"this_property": ["Our DFT code, r²SCAN single point (14 atoms, 4×4×4 k-mesh): 4 s on 4 vCPUs (AMD EPYC 9R14).", "Our DFT code, HSE06 single point with band energies (14 atoms, 5×5×5 k-mesh, bands at 3 k-points): 57 s on 16 vCPUs (AMD EPYC).", "Our DFT code, r²SCAN single point with band energies (14 atoms, 5×5×5 k-mesh, bands at 4 k-points): 7 s on 4 vCPUs (AMD EPYC).", "Our DFT code, r²SCAN DFPT Γ-point phonons, permittivity and Born charges with their ground state (14 atoms, 5×5×5 k-mesh, further k-points of its own for the field's response): 37 s on 16 vCPUs (AMD EPYC).", "pydefect, finite-size charge corrections, 13 runs: 2 to 4 s each on 4 vCPUs, summing to 34 s.", "Its runs, timed or not, include those on the perfect crystal, and the semilocal search for the defect's structures."]}}